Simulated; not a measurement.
{"subject": "Diffusion of one Ru adatom on bare Ge(100), with buckled dimers (p(2×2))", "series": ["Adatoms on bare Ge(100), with buckled dimers (p(2×2)), in which the adatom changes", "Ru adatoms on bare faces of compounds and semiconductors, in which the substrate changes"], "substrate": "The cell has Ge₅₆H₁₆ and one adatom, in 11.31 × 11.31 Å at 90°, and is 25.2 Å high. The slab was cut from the bulk crystal, with 7 atomic layers and an H-capped back. The lowest 2 layers and their H are held. Its lattice constants are r²SCAN+rVV10's. The p(2×2) buckling stands in for the real face's closely related c(4×2). The clean slab was relaxed in each semilocal method, also from one random shake, after which it distorted by up to 0.13 Å in PBEsol (which lowers the cell by 0.02 eV). Each method keeps its own lowest structure, and the others' began from r²SCAN+rVV10's.", "method": {"r²SCAN+rVV10": "Plane-wave PAW in the DFT code, with a cutoff of 510 eV (the middle of a smooth one), 2 × 2 k-points shifted off Γ, Gaussian smearing of 0.01 eV extrapolated to zero, and a dipole correction. Spin is collinear, with a free moment. Each site and saddle is converged to 0.03 eV/Å on DFT's own forces, and each saddle's DFT curvature along its path is negative or nearly zero, unless a doubt says otherwise. Forces had an SCF tolerance of 1e-6 eV an atom, which is looser than the default. Each energy had the default, and the program's search for lower electronic states.", "rev-vdW-DF2": "Converged in the same way in the same cell, with a cutoff of 510 eV. Its points began at r²SCAN+rVV10's, and it had no search of its own for other sites or paths.", "PBEsol": "Converged in the same way in the same cell, with a cutoff of 510 eV. Its points began at r²SCAN+rVV10's, and it had no search of its own for other sites or paths.", "HSE06+D3(BJ)": "Single points on r²SCAN+rVV10's structures, at 510 eV, with the search for lower electronic states. D3 has its published weights, under which its coefficients can jump along a path, so the barriers are HSE06's without it. Only each route's highest saddle was repeated.", "search": "The learned potential PET-MAD-S v1.6.0, corrected to this case's 546 r²SCAN+rVV10 points, proposed the structures. From 19 unlike places it found 43 sites and traced 208 paths between sites. Exchange with the surface's atoms isn't covered. Every energy here is DFT's, but which sites a saddle joins, and the stability of each point in other directions, rest on that corrected potential. Routes that stop at a minimum beneath the surface weren't sought.", "left_out": "The energies have no zero-point or thermal part, and no spin–orbit coupling. The cell is neutral, and the surface has no defects but those named."}, "known_errors": ["Against 87 measured barriers on flat faces, mostly of metals, r²SCAN+rVV10's median error is 26% (0.08 eV), more often too high than too low, which misses our mark of 20%. Between cases that share an adatom or a substrate and differ by over 0.1 eV, it has the right order in 169 of 186 pairs, with a mean error of 47% of the mean difference. The measurements have errors too, and those of different laboratories sometimes differ severalfold. Only 9 of them aren't on metals (Ge(001), Si(001), TiO2(110), graphene), and there the median error is 31% (0.09 eV), or 26% in PBEsol.", "Against 26 measured adsorption energies of metal atoms, nearly all on metals, r²SCAN+rVV10's median error is 26% (0.53 eV; always guessing the measured median gives 15%), and it binds too strongly in 21. That misses our mark of 10%.", "A harder search from other starts, begun on another potential, was made for 19 random cases of this sort (4 slower ones, on the less symmetric faces above all, had not ended, and may do worse). It changed 1 of 18 barriers by over 0.03 eV (+0.12 eV), and 3 more had a value in only one of the searches. Rearranged structures are only met by chance, and it met one over 0.1 eV below the usual search's lowest in 4 of those cases. In one its lowest site was 0.1 eV (3%) lower.", "Thicker or wider slabs of this sort weren't tried with an adatom."], "meanings": "An adsorption energy is from the clean slab and the free atom, and is negative where the atom binds. A barrier for hopping is the highest saddle on the lowest route that was found from the adatom's lowest site to a copy of it, less that site's energy. A structure counts as rearranged, and not as a site, if an atom of the slab has left its place, or if the adatom lies over 2 Å below where it would touch the slab from above (by covalent radii).", "doubts": ["Some of these results are doubtful; see the notes after them."], "energies_eV": {"adsorption energy": {"r²SCAN+rVV10": -5.183, "rev-vdW-DF2": -5.866, "PBEsol": -6.513, "HSE06+D3(BJ)": -4.357}, "adsorption energy in the rearranged structure": {"r²SCAN+rVV10": -6.341}}, "not_found": ["r²SCAN+rVV10 has no barrier for hopping in the easiest direction, as its search ended at its limit of paths or time with no route for that."], "agreement_between_methods": ["The adsorption energy spans 2.156 eV among these 4 methods, or 39% of their mean size.", "They agree on the sign of each energy that more than one of them gives."], "sites_and_saddles_in_r²SCAN+rVV10": {"lowest site": {"place": "beneath the surface", "nearest_neighbours_A": "1 Ge at 2.33, 1 Ge at 2.37, 1 Ge at 2.39, 1 Ge at 2.48, 1 Ge at 2.53, 1 Ge at 2.61, 1 Ge at 2.76", "height_over_the_clean_slab's_outermost_atom_A": -0.71, "most_displaced_atom_of_the_slab": "Ge, by 1.15 Å, with its neighbours 1 Ge at 2.53, 1 Ge at 2.54, 1 Ge at 2.72, 1 Ru at 2.76 Å", "adatom's_Bader_charge_e": -0.39, "adatom's_Hirshfeld_moment_muB": 0.0, "highest_filled_and_lowest_empty_level_at_the_sampled_k_points_from_the_vacuum_eV": {"r²SCAN+rVV10": [-4.95, -4.41], "HSE06+D3(BJ)": [-5.06, -4.19]}, "atoms_around_the_adatom_A": "Ru 0.00 0.00 0.00; Ge 1.04 2.06 0.29; Ge -1.81 0.96 -1.18; Ge 1.50 -1.68 -0.81; Ge 0.03 -0.12 -2.48; Ge -2.31 -0.63 0.84; Ge -0.40 -2.51 0.61; Ge 2.63 0.17 0.84"}, "other site 1": {"energy_over_the_lowest_site_eV": 0.028, "nearest_neighbours_A": "1 Ge at 2.34, 1 Ge at 2.35, 1 Ge at 2.36, 1 Ge at 2.42, 1 Ge at 2.47, 1 Ge at 2.75, 1 Ge at 2.78", "height_over_the_clean_slab's_outermost_atom_A": -0.72, "most_displaced_atom_of_the_slab": "Ge, by 0.50 Å", "adatom's_Bader_charge_e": -0.45, "adatom's_Hirshfeld_moment_muB": 0.0, "highest_filled_and_lowest_empty_level_at_the_sampled_k_points_from_the_vacuum_eV": {"r²SCAN+rVV10": [-4.98, -4.31]}, "atoms_around_the_adatom_A": "Ru 0.00 0.00 0.00; Ge -2.21 -0.67 0.37; Ge 1.32 -1.80 -0.74; Ge 2.21 0.79 0.28; Ge -1.19 1.80 -1.08; Ge -0.01 0.13 -2.47; Ge 0.32 2.60 0.83; Ge -0.37 -2.59 0.95"}, "other site 2": {"energy_over_the_lowest_site_eV": 0.054, "nearest_neighbours_A": "1 Ge at 2.32, 2 Ge at 2.40, 2 Ge at 2.47, 1 Ge at 2.71, 1 Ge at 2.76", "height_over_the_clean_slab's_outermost_atom_A": -0.73, "most_displaced_atom_of_the_slab": "Ge, by 1.02 Å, with its neighbours 1 Ge at 2.52, 1 Ge at 2.53, 1 Ge at 2.70, 1 Ru at 2.71 Å", "adatom's_Bader_charge_e": -0.4, "adatom's_Hirshfeld_moment_muB": 0.0, "highest_filled_and_lowest_empty_level_at_the_sampled_k_points_from_the_vacuum_eV": {"r²SCAN+rVV10": [-4.91, -4.38]}, "atoms_around_the_adatom_A": "Ru 0.00 0.00 0.00; Ge -2.06 -1.06 0.20; Ge 1.74 -1.52 -0.64; Ge -0.86 1.84 -1.28; Ge 0.16 -0.07 -2.46; Ge 0.65 2.26 0.75; Ge 2.55 0.35 0.83; Ge -0.18 -2.61 0.88"}, "other site 3": {"energy_over_the_lowest_site_eV": 0.869, "nearest_neighbours_A": "1 Ge at 2.24, 1 Ge at 2.38, 1 Ge at 2.39, 1 Ge at 2.46", "height_over_the_clean_slab's_outermost_atom_A": 0.2, "most_displaced_atom_of_the_slab": "Ge, by 0.96 Å, with its neighbours 2 Ge at 2.52, 1 Ge at 2.54 Å", "adatom's_Bader_charge_e": -0.3, "adatom's_Hirshfeld_moment_muB": 0.0, "highest_filled_and_lowest_empty_level_at_the_sampled_k_points_from_the_vacuum_eV": {"r²SCAN+rVV10": [-5.02, -4.42]}, "atoms_around_the_adatom_A": "Ru 0.00 0.00 0.00; Ge -0.69 -2.12 -0.20; Ge 1.23 -0.32 -2.02; Ge -2.24 0.30 -0.79; Ge 2.06 1.33 -0.18; Ge 0.00 3.05 -0.13; Ge -1.56 2.30 -1.95; Ge -0.27 0.86 -3.49"}, "rearranged structure": {"energy_over_the_lowest_site_eV": -1.159, "place": "beneath the surface", "nearest_neighbours_A": "1 Ge at 2.32, 1 Ge at 2.60, 1 Ge at 2.61, 1 Ge at 2.66, 1 Ge at 2.67, 2 Ge at 2.71, 1 Ge at 2.77", "height_over_the_clean_slab's_outermost_atom_A": -2.16, "most_displaced_atom_of_the_slab": "Ge, by 1.15 Å, with its neighbours 2 Ge at 2.48, 1 Ge at 2.67, 1 Ru at 2.78 Å", "adatom's_Bader_charge_e": -0.38, "adatom's_Hirshfeld_moment_muB": 0.0, "highest_filled_and_lowest_empty_level_at_the_sampled_k_points_from_the_vacuum_eV": {"r²SCAN+rVV10": [-4.73, -4.51]}, "atoms_around_the_adatom_A": "Ru 0.00 0.00 0.00; Ge 0.00 0.00 -2.32; Ge 1.81 1.81 -0.46; Ge -1.82 -1.81 -0.46; Ge 0.30 -2.56 0.66; Ge 2.56 -0.30 0.66; Ge -0.28 2.60 0.71; Ge -2.60 0.28 0.71; Ge -0.94 0.94 2.43; Ge 0.95 -0.95 2.43"}}, "clean_surface": {"band_edges_on_a_Γ_centred_2x2_mesh_from_the_vacuum_eV": {"r²SCAN+rVV10": [-4.95, -4.65], "HSE06+D3(BJ)": [-5.05, -4.41]}, "the_same_at_the_k_points_of_the_adatom's_runs,_which_can_miss_the_edges": {"r²SCAN+rVV10": [-5.0, -4.58], "HSE06+D3(BJ)": [-5.1, -4.34]}}, "free_atom": {"moment_muB": {"r²SCAN+rVV10": 4.0, "rev-vdW-DF2": 4.0, "PBEsol": 4.0, "HSE06+D3(BJ)": 4.0}}, "notes_on_the_results": {"doubts": ["The search in r²SCAN+rVV10 stopped at its limit of paths or time, with rival routes untraced, so a barrier may be too high.", "The search met a structure in which the atom has gone beneath the surface, or displaced or reacted with its atoms, and which is 1.16 eV lower in r²SCAN+rVV10. So any barriers are those of a metastable adatom, and the barrier to that structure, which wasn't calculated, may be lower.", "At the lowest site the atom lies within the top layers, with six or more of their atoms around it, so it is no ordinary adatom.", "At the lowest site an atom far from the adatom has moved by 0.9 Å, so its energy probably depends on the cell's size.", "At the other site 3 an atom far from the adatom has moved by 1.0 Å, so its energy probably depends on the cell's size."]}, "run_times": ["r²SCAN+rVV10 relaxation of a clean slab (72 atoms): 146 s on 16 vCPUs (AMD EPYC).", "search for sites and paths on the learned potential PET-MAD-S v1.6.0 (73 atoms): 535 s on 8 vCPUs (AMD EPYC).", "r²SCAN+rVV10 single points that steer the search in the DFT code, 112 runs (73 atoms): 106 to 1,511 s each on 16 vCPUs (AMD EPYC, AMD EPYC 9755, Intel Xeon, Intel Xeon 6975P-C).", "search for sites and paths on the learned potential PET-MAD-S v1.6.0, corrected to the DFT points so far, 3 runs (73 atoms): 1,327 to 5,630 s each on 8 vCPUs (AMD EPYC).", "r²SCAN+rVV10 points that settle a minimum, and its search for lower states, in the DFT code, 11 runs (73 atoms): 459 to 3,054 s each on 16 vCPUs (AMD EPYC, Intel Xeon, Intel Xeon Platinum 8488C).", "r²SCAN+rVV10 points that settle a saddle, and its search for lower states, in the DFT code, 32 runs (73 atoms): 306 to 7,487 s each on 16 vCPUs (AMD EPYC, AMD EPYC 9755, Intel Xeon).", "search for sites and paths on the learned potential PET-MAD-S v1.6.0, corrected to the DFT points so far, 12 runs (73 atoms): 2,688 to 11,075 s each on 16 vCPUs (AMD EPYC, Intel Xeon).", "r²SCAN+rVV10 single point of a clean slab, with the search for lower states, in the DFT code (72 atoms): 133 s on 16 vCPUs (AMD EPYC).", "r²SCAN+rVV10 states of a free atom in the DFT code (1 atoms): 43 s on 8 vCPUs (AMD EPYC).", "r²SCAN+rVV10 single point of a clean slab, for its band edges, in the DFT code (72 atoms): 8 s on one H100.", "rev-vdW-DF2 relaxation of a clean slab, 2 runs (72 atoms): 37 to 147 s each on 16 vCPUs (AMD EPYC).", "rev-vdW-DF2 single point of a clean slab, with the search for lower states, in the DFT code (72 atoms): 95 s on 16 vCPUs (AMD EPYC).", "rev-vdW-DF2 states of a free atom in the DFT code (1 atoms): 30 s on 8 vCPUs (AMD EPYC).", "rev-vdW-DF2 points that settle a minimum, and its search for lower states, in the DFT code (73 atoms): 508 s on 16 vCPUs (AMD EPYC).", "PBEsol relaxation of a clean slab, 2 runs (72 atoms): 24 to 127 s each on 16 vCPUs (AMD EPYC).", "PBEsol single point of a clean slab, with the search for lower states, in the DFT code (72 atoms): 81 s on 16 vCPUs (AMD EPYC).", "PBEsol states of a free atom in the DFT code (1 atoms): 14 s on 8 vCPUs (AMD EPYC).", "PBEsol points that settle a minimum, and its search for lower states, in the DFT code (73 atoms): 361 s on 16 vCPUs (Intel Xeon).", "HSE06+D3(BJ) single point of a clean slab, with the search for lower states, in the DFT code (72 atoms): 41 s on one H200.", "HSE06+D3(BJ) states of a free atom in the DFT code (1 atoms): 48 s on 8 vCPUs (AMD EPYC).", "HSE06+D3(BJ) single point of a clean slab, for its band edges, in the DFT code (72 atoms): 12 s on one H200.", "HSE06+D3(BJ) single points, with the search for lower states, in the DFT code (73 atoms): 43 s on one H100."]}